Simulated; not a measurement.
{"fragment": "I", "formula": "I", "covered_by": "F*, 24 in the cell, or 15.7 a nm²", "face": "TaSi₂(10-12)", "about": "Part of a network of reactions for the thermal atomic layer deposition of TaSi2 on itself. The slab was cut from the crystal at rev-vdW-DF2's lattice (a = 4.800, c = 6.586 Å), and is 7.6 Å thick, with its lowest 52% of atoms held and Si outermost. In rev-vdW-DF2 it had the lowest surface energy of 24 endings of 6 low-index faces that aren't polar, each in its smallest cell, at chemical potentials midway between those of the film's equilibria with its two neighbouring solids. In rev-vdW-DF2's tests of this slab with Cl, CO and an adatom, a finer k-mesh than the energies' moved an energy of adsorption by up to 0.009 eV (0.6%), a wider cell (where the site was the same) by 0.01 eV (0.7%), and more held layers by 0.06 eV (3.8%), where the percentages are of those energies' mean size.", "method": "Plane-wave PAW DFT in our DFT code. rev-vdW-DF2 made the structures and vibrations, from starts that learned potentials proposed, and r²SCAN+rVV10, optB88-vdW and RPBE are single points on those structures. optB88-vdW is close kin to rev-vdW-DF2, so their agreement shows little. RPBE has no dispersion, so it binds large fragments too weakly, to the slab and to each other. A star marks what is adsorbed. Energies are electronic, with no zero-point energy unless they say so. PET-MAD ran with D3 dispersion. The slab is Ta27Si60, with its lowest 45 atoms held, in a cell of 1.53 nm² by 25 Å, with a dipole correction. Its k-mesh is 2×2 shifted for structures and 3×3 shifted for energies, which are extrapolated from a Gaussian smearing of 0.2 eV. Each energy had a search for lower electronic states. rev-vdW-DF2's also tested for a magnet, and the other methods have spin only where it found one. In a bond or a structure the slab's atoms are marked (s) and the layer's (l), and z is from the slab's highest atom under the layer alone. Atoms count as bonded within 1.22 times the sum of their covalent radii plus 0.1 Å, and hollows of different stacking aren't told apart. Wavenumbers are with the slab held still, so by the reduced mass the stretch of a bond to one of its atoms is too low, by up to about half where that atom is much the lighter. The layer is held still too, so the stretch of a heavy atom's bond to one of its light atoms can be several times too low. The layer's copies are spectators, and whatever the equation names is added to them. Every structure has that same count, which stay whole on the slab but are arranged anew, and its energy is taken against the layer alone, as its own search arranged it, which needn't be the lowest way. What is added can squeeze the spectators into the rest of a small cell, which can cost more than on a wide face at this coverage. Only a metal atom that is added, bare or in a complex, may bond to spectators, and not if one of its ligands is their like. Any other bond to one counts as another species, and so as another step. Whether such a layer would form, or last at a process's temperature, isn't tested here.", "the_layer_alone_in_rev-vdW-DF2": {"copies_by_their_bonds": {"F to 1 Si": 12, "F to 1 Si and 1 Ta": 11, "F to 2 Si": 1}, "it_rebuilds_the_face": "It moves atoms of the slab by up to about 1.8 Å."}, "known_errors": ["Against 9 binding energies of H, O and small molecules on Ru, Rh and Ir, derived from measurements, the mean absolute error was 0.33 eV (29% of the mean size) in rev-vdW-DF2, 0.49 (43%) in r²SCAN+rVV10, 0.33 (29%) in optB88-vdW and 0.29 (25%) in RPBE. In rev-vdW-DF2, all of them were too strong. RPBE's error is mostly that of NH₃ and two alkanes, which it binds too weakly or not at all. In rev-vdW-DF2, 7 differences between them of over 0.2 eV (0.61 on average) were 25% off, and 100% had the right sign. So rev-vdW-DF2 missed our pass mark (0.2 eV and 25%, with differences under 50% off and 85% right in sign). Trends between faces are barely tested. No measured case had a halogen, a precursor or a large ligand, or was on Mo or a compound.", "That check is of clean faces. Among spectators only two values were checked, water's binding among O on Ru and CO's barrier to burning among O on Rh (with 0.44 of a layer, against the measured 0.5), and the mean absolute error was 0.18 eV (20% of the mean size) in rev-vdW-DF2, 0.33 (37%) in r²SCAN+rVV10, 0.18 (21%) in optB88-vdW and 0.27 (30%) in RPBE. These are too few for a pass.", "A lower arrangement may exist. A fragment that is no step's reactant has seldom had such a start.", "Of 161 random states and tops on covered faces, a search twice as long from another seed found one lower by over 0.1 eV for 29 (18%), by 1.12 eV at most, and only a higher one for 25. It found one for 1 of the 2 that had none.", "In 14 random cases with no spin in the narrower cells, VASP's r²SCAN+rVV10 gave the saddles' heights over their two ends within 0.008 eV of this program's on average (1.0% of their mean size), and 0.04 eV at worst."], "search": "The learned potential PET-MAD relaxed 118 starts, and then 128 changes to the lowest. Some were set aside, as one of the slab's atoms left its site (15 starts). Another learned potential relaxed the lowest again. DFT relaxed 2 of the proposed structures.", "reaction": "I(g) → I*", "its_energy_eV": {"covered": {"r²SCAN+rVV10": -2.0, "optB88-vdW": -2.22, "RPBE": -1.48, "signs": "agree"}, "clean": {"rev-vdW-DF2": -2.78, "r²SCAN+rVV10": -2.81, "optB88-vdW": -2.75, "RPBE": -2.03}}, "rise_from_the_clean_face_eV": {"rev-vdW-DF2": 0.74, "r²SCAN+rVV10": 0.81, "optB88-vdW": 0.53, "RPBE": 0.55, "range": "0.28 eV, 43% of their mean size (0.28 eV without RPBE)", "signs": "agree"}, "in_rev-vdW-DF2": {"bonded": "I to 1 Si", "bonded_on_the_clean_face": "I to 1 Si and 2 Ta", "bonds_to_the_slab_Å": {"I1–Si(s)": [2.45]}, "bader_charge_e": -0.36, "work_function_eV": {"the_layer_alone": 6.12, "with_it": 5.95}, "to_the_nearest_spectators_Å": ["I1–F(l) 3.18", "I1–F(l) 3.30", "I1–F(l) 3.35"], "structure_Å": "I1 0.00 0.00 1.94; Si(s) 0.37 0.42 -0.44; F(l) -0.80 1.66 -0.65; F(l) 1.71 1.43 -0.48; F(l) 3.17 -0.66 1.08"}, "notes_on_the_results": {"doubts": ["I*, with the layer, moves an atom of the slab by about 1.86 Å, so it doesn't simply lie on the face as that was cut.", "I* on the clean face moves an atom of the slab by 1.39 Å, so it doesn't simply lie on the face as that was cut."]}, "run_times": ["a search for a fragment's layers with the learned potential PET-MAD (123 atoms): 4,101 s on 16 vCPUs (AMD EPYC).", "anneals by molecular dynamics, and relaxations with a learned potential, and not DFT (111 atoms): 147 s on one shared H100.", "relaxations with a learned potential, and not DFT, 2 runs (111 to 112 atoms): 1 to 2 s each on one shared H100.", "rev-vdW-DF2 relaxation of a slab in our DFT code, 7 runs (111 to 112 atoms): 88 to 212 s each on 16 vCPUs (AMD EPYC).", "rev-vdW-DF2 single point on a slab in our DFT code, with a search for lower electronic states, 6 runs (111 to 112 atoms): 29 to 677 s each on 16 vCPUs (AMD EPYC, Intel Xeon).", "a search for a fragment's poses with the learned potential PET-MAD (88 atoms): 120 s on 16 vCPUs (AMD EPYC).", "a search for a fragment's poses among spectators with the learned potential PET-MAD (112 atoms): 1,456 s on 16 vCPUs (AMD EPYC).", "r²SCAN+rVV10 single point on a slab in our DFT code, with a search for lower electronic states, 3 runs (111 to 112 atoms): 247 to 518 s each on 16 vCPUs (AMD EPYC, Intel Xeon).", "optB88-vdW single point on a slab in our DFT code, with a search for lower electronic states, 3 runs (111 to 112 atoms): 70 to 158 s each on 16 vCPUs (AMD EPYC, Intel Xeon).", "RPBE single point on a slab in our DFT code, with a search for lower electronic states, 3 runs (111 to 112 atoms): 65 to 194 s each on 16 vCPUs (AMD EPYC, Intel Xeon).", "rev-vdW-DF2 force constants of an adsorbate by finite differences in our DFT code (112 atoms): 150 s on 16 vCPUs (AMD EPYC)."]}